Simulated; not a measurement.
{"formula": "Y5Si3", "space_group": "P6_3/mcm", "property": "relaxed structure and ground state", "method": {"name": "PBE", "program": "VASP 6.6.1", "in_general": "The crystal is relaxed with density functional theory in VASP, a plane-wave PAW code, using PBE, a GGA functional, with spin. DFT starts from a learned potential's guess (PET-MAD or PET-OMat) where that lies near the starting structure, and from the starting structure too where the guess goes far. A few collinear magnetic orders are tried wherever a moment survives, and the relaxation keeps the starting symmetry unless such an order lowers it. All this is at 0 K, for perfectly ordered crystals, without zero-point energy, spin–orbit coupling, a Hubbard U or long-range dispersion forces. VASP gives the energies, forces and stresses, and our own optimiser moves the atoms and the cell, with the stress corrected for the finite cutoff."}, "structure": {"cell": {"a": 8.454, "c": 6.377}, "sites": [["Y", "4d", "1/3", "2/3", 0], ["Y", "6g", 0.2444, 0, 0.25], ["Si", "6g", 0.6059, 0, 0.25]], "relaxed_in": "PBE", "starting_structure": "a calculated one from the Materials Project", "before_relaxation": {"space_group": "P6_3/mcm", "cell": {"a": 8.453, "c": 6.401}, "sites": [["Y", "4d", "1/3", "2/3", 0], ["Y", "6g", 0.2434, 0, 0.25], ["Si", "6g", 0.6061, 0, 0.25]]}}, "values": {"volume_Å3_per_atom": 24.67, "density_g_per_cm3": 4.45, "formation_energy_eV_per_atom": -0.731, "band_gap_eV": 0.0, "magnetic_order": "none"}, "notes_on_the_results": {"notes": ["Relaxed Y₅Si₃: space group P6_3/mcm, 16 atoms in the primitive cell, 24.67 Å³ per atom, 4.45 g/cm³", "Neighbours: Y1 has 6 Si at 3.05 Å and 8 Y (2 at 3.19 and 6 at 3.63 Å). Y2 has 5 Si (2 at 2.91, 1 at 3.06 and 2 at 3.43 Å) and 6 Y (2 at 3.58 and 4 at 3.63 Å). Si has 9 Y (7 at 2.91 to 3.06 and 2 at 3.43 Å). The shortest Si–Si distance is 3.66 Å.", "Formation energy: −0.731 eV per atom, from hcp Y (space group P6_3/mmc) and Si (space group Fd-3m).", "Magnetism: no moments. No lower state came from starting with parallel spins.", "Band gap (PBE): none, so it is a metal. The density of states at the Fermi level, averaged over about 0.1 eV, is 0.60 per eV per atom."]}, "run_times": {"this_calculation": ["VASP, PBE single point, 4 runs (16 atoms): from 24 s (80 k-points, light settings) to 91 s (175 k-points) on 32 vCPUs, summing to 3.8 min.", "The learned potential PET-OMat, finite-difference Hessian to precondition DFT's relaxation (16 atoms): 11 s on 4 vCPUs (AMD EPYC).", "VASP, PBE relaxation (16 atoms, 80 k-points, 2 steps): 78 s on 32 vCPUs (AMD EPYC).", "VASP, PBE single point with band energies (16 atoms, 150 k-points, bands at 64 k-points): 7.0 min on 32 vCPUs (AMD EPYC).", "Together these used 6.4 vCPU-hours."]}}